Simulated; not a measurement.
{"formula": "LaRhPtIn", "space_group": "P-6m2", "property": "optical response and colour of a metal", "method": {"name": "r²SCAN", "program": "dft", "known_error": "In our tests on 21 metals, its reflectance near 633 nm missed the measured one by 4 percentage points in the median, but by 19 to 28 in copper, TiN and AuAl₂, and in an earlier test by 38 in VN."}, "notes": ["The spectrum is that of independent particles, without local fields or spin–orbit coupling. The free electrons' damping isn't calculated, but taken as 0.1 eV. The transitions between bands are smeared by 0.1 eV, and their lifetimes, which would smooth peaks and dips, are left out.", "A reflectance is a flat surface's at normal incidence, and the colour is that of its mirror reflection in daylight. They and ε are means over polarisations. The film is free-standing and has that mean ε, and the sunlight is AM1.5G. The sphere is far smaller than the wavelength, and a value for a range is a mean over photon energy.", "r²SCAN misplaces the f levels of La, so the transitions from or to them are unreliable.", "The lowest plasmon is taken as the first energy at which ε₁ rises through zero with an ε₂ under 2, or under 5 if that zero is sharp. The strongest peak of energy loss can lie far higher. Over 8 eV ε₁ often grazes zero, so the plasmon can be many eV wide, and another zero could have counted. Its energy hasn't been tested against measurement."], "values": {"unscreened_plasma_energy_of_free_electrons_eV": 3.94, "least_unscreened_plasma_energy_over_polarisations_eV": 3.23, "polarisation_of_plasmon_and_onset": "across c", "lowest_plasmon_eV": 11.71, "interband_onset_eV": null, "reflectance_percent": {"450 nm": 51, "550 nm": 52, "633 nm": 53, "650 nm": 52}, "permittivity_at_633_nm": {"ε1": -1.6, "ε2": 17}, "interband_ε2": {"0.5 eV": 69, "0.75 eV": 62, "1 eV": 37, "1.25 eV": 25, "1.5 eV": 18, "2 eV": 16, "3 eV": 10, "5 eV": 8.8}, "plasmonic_quality_−ε1/ε2_at_633_nm": 0.1, "colour_CIELAB": {"L*": 77, "a*": 0, "b*": 1, "C*": 1}, "sunlight_absorbed_by_an_opaque_piece_percent": 41, "daylight_through_a_10_nm_film_percent": 28, "width_of_hyperbolic_range_eV": 0.0, "absorption_of_a_small_sphere_in_water_um2_per_um3": {"400 to 700 nm": 19, "700 to 1350 nm": 6.2}, "mean_interband_ε2_from_800_to_2500_nm": 41}, "structure": {"cell": {"a": 4.578, "c": 9.486}, "sites": [["La", "1a", 0, 0, 0], ["La", "1d", "1/3", "2/3", 0.5], ["Rh", "2g", 0, 0, 0.3292], ["Pt", "2h", "1/3", "2/3", 0.1726], ["In", "2i", "2/3", "1/3", 0.2559]], "relaxed_in": "r²SCAN", "starting_structure": "a calculated one from the Open Quantum Materials Database"}, "ground_state": {"method": "r²SCAN", "program": "dft", "energy_above_hull_meV_per_atom": 63, "magnetic_order": "none"}, "notes_on_the_results": {"notes": ["The free electrons' plasma energy is 3.94 eV (4.2 across c and 3.2 along c). The plasmon is given for light polarised across c, where the crystal conducts best. That polarisation's ε₁ first rises through zero at 3.56 eV, but with an ε₂ of 7.3 that is too damped to count as a plasmon. The lowest zero that is sharp, or has little loss, is the plasmon at 11.71 eV.", "Up to 8 eV, the mean ε₂ of the transitions between bands has a local peak of 9.7 at 4.3 eV. For light polarised across c, the ε₂ of the transitions between bands is already over 1 at 0.3 eV, the lowest energy that is looked at, so no onset is given. A clear window, in which it stays under 1 just above the plasmon, is looked for only where the plasmon lies under 5 eV.", "At 633 nm, by axis, ε is −4.1 + 18i across c and 3.3 + 14i along c. Depending on the polarisation, it reflects 57% across c and 44% along c, a contrast of 12 points by the unrounded values.", "The absorption of a small sphere of it in water has no strong, clear peak between 0.5 and 5 eV, but rises to 56 μm² per μm³ by 5 eV. The sphere's plasmon needs ε₁ near −3.5 and a small ε₂.", "From 1.65 eV to 2.72 eV, ε₁ is negative for one polarisation and positive for another, and that is the widest of several such stretches. But to count as hyperbolic it has to be larger in size than ε₂ in both, and no such range is 0.05 eV wide. Within that stretch it comes nearest at 2.00 eV, where ε is −4.7 + 17i across c and 3.4 + 14i along c."]}, "run_times": {"this_property": ["r²SCAN single point with independent-particle optics (8 atoms, 500 k-points, 155 bands, k·p interpolation between the k-points): 2.0 min on 4 vCPUs (AMD EPYC)."]}}